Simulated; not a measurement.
{"formula": "YRhPdSi2", "space_group": "I-4m2", "property": "relaxed structure and formation energy", "method": {"name": "r²SCAN", "program": "dft", "known_error": "On alloys and other crystals with few anions or none in our tests, it missed measured formation enthalpies by 0.05 eV per atom and volumes by 1.5% on average. Its competing phases and elements may have used any of our builds. Put on one zero, their energies agreed within 0.13 meV per atom in nine of ten, but about one magnetic run in fifty ended in another state."}, "notes": ["A learned potential took the relaxation's first steps, and DFT finished it. No distortion of lower symmetry was looked for, except any that an order of spins or orbitals brings, so the crystal may be unstable against one.", "The hull is built from a list of measured and predicted phases of these elements, in the same method. Most of those were relaxed by a learned potential and then loosely by DFT, which in a few left the potential's cell as it was.", "In our tests the cohesive energies of 22 transition metals missed by 0.4 eV per atom on average, and a compound carries its elements' errors in proportion.", "The states at the Fermi level are averaged over about 0.1 eV.", "Our list of phases has no other structure of this formula, so none was compared."], "values": {"formation_energy_eV_per_atom": -1.049, "energy_above_hull_meV_per_atom": 36, "cohesive_energy_eV_per_atom": 5.65, "band_gap_eV": 0.0, "states_at_fermi_level_per_eV_per_atom": 0.54, "unenhanced_sommerfeld_coefficient_mJ_per_K2_per_mol_of_atoms": 1.27, "density_g_per_cm3": 7.12, "volume_Å3_per_atom": 16.52, "magnetic_order": "none", "dimensions_of_bonding": 3, "is_polar": false, "nearest_neighbours_Å": {"Si–Si": 2.36, "Pd–Si": 2.43, "Rh–Si": 2.43, "Y–Si": 3.1}, "neighbours": {"Y": "8 Si at 3.10 Å, 4 Rh at 3.22 Å and 4 Pd at 3.22 Å", "Rh": "4 Si at 2.43 Å, 4 Pd at 2.87 Å and 4 Y at 3.22 Å", "Pd": "4 Si at 2.43 Å, 4 Rh at 2.87 Å and 4 Y at 3.22 Å", "Si": "1 Si at 2.36 Å, 2 Rh at 2.43 Å, 2 Pd at 2.43 Å and 4 Y at 3.10 Å"}, "lowest_mixture_of_other_formulas": [{"formula": "YPd2Si2", "space_group": "I4/mmm", "share_of_atoms": 0.5, "formation_energy_eV_per_atom": -0.976, "structure_is_from": "the Materials Project"}, {"formula": "YRh2Si2", "space_group": "I4/mmm", "share_of_atoms": 0.5, "formation_energy_eV_per_atom": -1.194, "structure_is_from": "the Materials Project"}], "energy_above_that_mixture_meV_per_atom": 36}, "structure": {"cell": {"a": 4.062, "c": 10.013}, "sites": [["Y", "2a", 0, 0, 0], ["Rh", "2c", 0, 0.5, 0.25], ["Pd", "2d", 0, 0.5, 0.75], ["Si", "4e", 0, 0, 0.3824]], "relaxed_in": "r²SCAN", "before_relaxation": {"source": "a calculated one from the Open Quantum Materials Database", "space_group": "I-4m2", "cell": {"a": 4.071, "c": 10.08}, "sites": [["Y", "2a", 0, 0, 0], ["Rh", "2c", 0, 0.5, 0.25], ["Pd", "2d", 0, 0.5, 0.75], ["Si", "4e", 0, 0, 0.3838]]}}, "notes_on_the_results": {"notes": ["The formation energy is relative to hcp Y (ferromagnetic in r²SCAN, unlike the real metal; the moments lower that metal by about 40 meV per Y atom), fcc Rh, fcc Pd (ferromagnetic in r²SCAN, unlike the real metal; the moments lower that metal by about 10 meV per Pd atom) and diamond Si.", "No lower state came from starting with parallel or opposed spins."]}, "run_times": {"relaxation_and_ground_state": ["The learned potential PET-MAD, first guess at the structure, which DFT may not use (5 atoms): 10 s on 4 vCPUs (Intel Xeon).", "r²SCAN single point, 10 runs: from 6 s (5 atoms, 400 k-points, light settings) to 25 s (10 atoms, 200 k-points, spin-polarised, light settings) on 4 vCPUs (AMD EPYC), summing to 1.8 min.", "r²SCAN single point (10 atoms, 288 k-points, spin-polarised, light settings): 13 s on 16 vCPUs (AMD EPYC).", "r²SCAN relaxation (5 atoms, 512 k-points, 4 steps): 14 s on 4 vCPUs (AMD EPYC).", "r²SCAN single point with band energies (5 atoms, 512 k-points, bands at 284 k-points): 23 s on 4 vCPUs (AMD EPYC).", "Together these used 14 vCPU-minutes."]}}